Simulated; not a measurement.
{"formula": "YCo9Si2", "space_group": "I4_1/amd", "property": "magnetic ground state among collinear orders", "method": {"name": "r²SCAN", "program": "dft", "known_error": "On metals of V to Ni other than oxides and halides in our tests, it told rightly whether a magnet has a net moment or is an antiferromagnet in 82 of 96, made strong magnets' net moments 14% too large on average, and gave moments to 13 of 22 that have no magnetic order. Its competing phases and elements may have used one too. Put on one zero, their energies agreed within 0.13 meV per atom in nine of ten, but about one magnetic run in fifty ended in another state."}, "notes": ["The moments are spins alone, and a site's is that within a sphere whose radius is about 0.4 of its atom's shortest bond.", "A label such as Co1 counts that element's sites, in the structure's order.", "Moments that are too large can reverse the polarisation's sign, as they do in iron.", "r²SCAN puts the magnetic metals Cr, Fe and Co too low in energy beside many of their compounds, so one that has been made can seem unstable, most of all where that element is among its competing phases.", "In our tests r²SCAN made most magnetic metals' net moments too large, a few by over half. A weak moment can be several times too large, and even a large one may not be real."], "caution": "Some of these results are doubtful; see the notes after them.", "values": {"magnetic_order": "ferromagnetic", "kind_of_order_is_decided_in_this_method": true, "net_moment_μB_per_formula_unit": 12.79, "magnetisation_T": 1.02, "site_moments_μB": {"Y": -0.2, "Co1": 1.59, "Co2": 1.6, "Si": -0.08}, "spin_polarisation_at_fermi_level_percent": -38, "list_of_orders": [{"order": "parallel spins", "energy_meV_per_magnetic_atom": 0}, {"order": "spins opposed in none of the Co2–Co2 pairs at 2.32 Å and 1/3 at 2.44 Å", "energy_meV_per_magnetic_atom": 73}, {"order": "spins opposed in none of the Co2–Co2 pairs at 2.32 Å and 2/3 at 2.44 Å", "energy_meV_per_magnetic_atom": 97}, {"order": "spins opposed in all of the Co2–Co2 pairs at 2.32 Å and none at 2.44 Å", "energy_meV_per_magnetic_atom": 144}]}, "structure": {"origin_choice": 2, "cell": {"a": 9.53, "c": 6.457}, "sites": [["Y", "4a", 0, 0.75, 0.125], ["Co", "4b", 0, 0.25, 0.375], ["Co", "32i", 0.1217, 0.0419, 0.1905], ["Si", "8d", 0, 0, 0.5]], "relaxed_in": "r²SCAN", "starting_structure": "a calculated one from the Materials Project"}, "ground_state": {"method": "r²SCAN", "program": "dft", "energy_above_hull_meV_per_atom": 96}, "notes_on_the_results": {"notes": ["By their coarse meshes of k-points, the list's energies can be several meV off.", "The polarisation is averaged over about 0.1 eV, and is negative since it favours the minority spin.", "This is the lowest state found from 12 collinear starts. The list's distances and energies, per Co, are from rougher runs with fewer k-points, on the structure relaxed from parallel spins. With the two compared states relaxed and with the full k-points, the best other state lies 66 meV per Co higher. The list leaves out further states, from +150 up."]}}